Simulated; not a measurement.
{"formula": "Ta2Nb3", "space_group": "Fmmm", "property": "relaxed structure and formation energy", "method": {"name": "r²SCAN", "program": "dft", "known_error": "On alloys and other crystals with few anions or none in our tests, it missed measured formation enthalpies by 0.05 eV per atom and volumes by 1.5% on average. Its competing phases and elements may have used one too. Put on one zero, their energies agreed within 0.13 meV per atom in nine of ten, but about one magnetic run in fifty ended in another state."}, "notes": ["A learned potential took the relaxation's first steps, and DFT finished it. No distortion of lower symmetry was looked for, except any that an order of spins or orbitals brings, so the crystal may be unstable against one.", "The values with spin–orbit coupling rest on a further run, with no atom moved. All the others leave it out.", "The hull is built from a list of measured and predicted phases of these elements, in the same method. Most of those were relaxed by a learned potential and then loosely by DFT, which in a few left the potential's cell as it was.", "In our tests the cohesive energies of 22 transition metals missed by 0.4 eV per atom on average, and a compound carries its elements' errors in proportion.", "The states at the Fermi level are averaged over about 0.1 eV.", "A label such as Nb1 counts that element's sites, in the structure's order.", "The formation energy is relative to bcc Ta and bcc Nb."], "structure": {"cell": {"a": 3.305, "b": 4.662, "c": 23.418}, "sites": [["Ta", "8i", 0, 0, 0.2003], ["Nb", "4a", 0, 0, 0], ["Nb", "8i", 0, 0, 0.3996]], "relaxed_in": "r²SCAN", "before_relaxation": {"source": "a calculated one, made by putting other elements into a structure from the Materials Project or the Crystallography Open Database and relaxing it with the learned potential PET-OMat", "space_group": "Fmmm", "cell": {"a": 3.318, "b": 4.651, "c": 23.703}, "sites": [["Ta", "8i", 0, 0, 0.2006], ["Nb", "4a", 0, 0, 0], ["Nb", "8i", 0, 0, 0.3994]]}}, "values": {"formation_energy_eV_per_atom": -0.001, "energy_above_hull_meV_per_atom": 3, "cohesive_energy_eV_per_atom": 7.04, "band_gap_eV": 0.0, "states_at_fermi_level_per_eV_per_atom": 1.34, "unenhanced_sommerfeld_coefficient_mJ_per_K2_per_mol_of_atoms": 3.17, "density_g_per_cm3": 11.79, "volume_Å3_per_atom": 18.04, "magnetic_order": "none", "formation_energy_with_spin_orbit_eV_per_atom": -0.004, "band_gap_with_spin_orbit_eV": 0.0, "states_at_fermi_level_with_spin_orbit_per_eV_per_atom": 1.35, "dimensions_of_bonding": 3, "is_polar": false, "nearest_neighbours_Å": {"Nb–Nb": 2.86, "Ta–Ta": 2.86}, "neighbours": {"Ta": "10 Ta (6 at 2.86, 2 at 3.29 and 2 at 3.30 Å) and 4 Nb (2 at 2.86 and 2 at 3.30 Å)", "Nb1": "14 Nb (8 at 2.86 to 2.87 and 6 at 3.30 to 3.31 Å)", "Nb2": "10 Nb (6 at 2.86 to 2.87 and 4 at 3.30 to 3.31 Å) and 4 Ta (2 at 2.86 and 2 at 3.30 Å)"}, "lowest_mixture_of_other_formulas": [{"formula": "Ta3Nb13", "space_group": "Amm2", "share_of_atoms": 0.739, "formation_energy_eV_per_atom": -0.003, "structure_is_from": "Alexandria"}, {"formula": "Ta", "space_group": "P-42_1m", "share_of_atoms": 0.262, "formation_energy_eV_per_atom": -0.01, "lies_below_the_elements_reference": true, "structure_is_from": "the Materials Project"}], "energy_above_that_mixture_meV_per_atom": 3}, "measured": ["Measured on Nb0.6Ta0.4 (alloy, Im-3m): Sommerfeld coefficient 6.7 mJ/(K²·mol of atoms)."], "notes_on_the_results": {"notes": ["Another structure of this formula, one built by analogy with a form of TiTaNb₃, in space group C2/m, lies 4 meV per atom below the crystal, which counts as a tie, and has nearly the same volume.", "No lower state came from starting with parallel or opposed spins."]}, "run_times": {"relaxation_and_ground_state": ["r²SCAN single point, 14 runs: from 9 s (5 atoms, 384 k-points, light settings) to 20 s (10 atoms, 192 k-points, spin-polarised, light settings) on 4 vCPUs (AMD EPYC), summing to 3.1 min.", "r²SCAN single point, 4 runs (10 atoms, 288 k-points, spin-polarised, light settings): 6 to 34 s each on 16 vCPUs (AMD EPYC), summing to 63 s.", "r²SCAN relaxation (5 atoms, 384 k-points, 5 steps): 16 s on 4 vCPUs (AMD EPYC).", "r²SCAN relaxation (5 atoms, 945 k-points, 6 steps): 11 s on 16 vCPUs (AMD EPYC).", "r²SCAN single point with band energies (5 atoms, 567 k-points, bands at 388 k-points): 19 s on 4 vCPUs (AMD EPYC).", "r²SCAN single point with density of states (5 atoms, 200 k-points, 1,600-point k-mesh for the density of states): 14 s on 4 vCPUs (AMD EPYC).", "r²SCAN+SOC single point with density of states (5 atoms, 200 k-points, 1,600-point k-mesh for the density of states): 13 s on 16 vCPUs (AMD EPYC).", "Together these used 39 vCPU-minutes."]}}